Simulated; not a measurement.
{"formula": "Zn2OS", "space_group": "I-42d", "property": "point defect", "of": {"defect": "F on O's site"}, "method": {"name": "HSE06 supercell at one k-point, with the atoms held where r²SCAN left them after a search in PBEsol, and corrected for its size", "program": "VASP 6.6.1, with our DFT code for the band gap and the permittivities, and pydefect 0.10.1 for the correction"}, "notes": ["Charges from +1 to −1 were calculated, in a supercell of 64 atoms whose images lie 9.9 Å apart. There, at one mean-value k-point, away from Γ, VASP relaxed eight defect structures with PBEsol, and then, with r²SCAN, the best at each charge that the defect held. A relaxation stops, often at its first step in the second functional, once it is predicted to gain under 4 meV more in the first or 8 meV in the second, and that gain is counted. One that runs out of steps may have up to 50 meV left. The size correction (after Kumagai and Oba) uses a static permittivity of 9.4 to 9.7 by axis.", "Only the nearest neighbours are listed, so longer bonds may be left out.", "The remaining notes are on the crystal's structure and ground state.", "The gap of an oxide of Zn, Cd, In or tetravalent Sn in r²SCAN is often half the real one."], "caution": "Some of these results are doubtful; see the notes after them.", "values": {"host_band_gap_eV": 2.56, "stable_charges": [1, 0], "transition_levels": [{"charges": "+1/0", "above_valence_band_eV": 2.53, "below_conduction_band_eV": 0.03, "kind": "shallow donor"}]}, "structure": {"cell": {"a": 4.958, "c": 9.901}, "sites": [["Zn", "8d", 0.1943, 0.25, 0.125], ["O", "4a", 0, 0, 0], ["S", "4b", 0, 0, 0.5]], "relaxed_in": "r²SCAN", "starting_structure": "a calculated one from the Open Quantum Materials Database"}, "ground_state": {"method": "r²SCAN", "program": "our DFT code", "energy_above_hull_meV_per_atom": 65, "magnetic_order": "none"}, "notes_on_the_results": {"notes": ["VASP then ran HSE06 on two of the defect's structures and on the perfect cell, with the atoms held. Those are the states that were stable in r²SCAN or might become so, and the hybrid hasn't tested any other charge. The valence-band top is the perfect cell's highest level, moved by r²SCAN's step from its k-point to the true top, and the gap of 2.6 eV is HSE06's by our DFT code.", "As the Fermi level rises through the gap, the defect's charge goes from +1 to 0. (+1/0) is shallow: no deeper state of its electron was found, and a hydrogen-like model with a calculated band mass of 0.19 free-electron masses binds it by roughly 0.029 eV. No negative state was found to be stable in the gap.", "Counting from the valence-band top, the study from r²SCAN's energies, in the same gap, has (+1/0) shallow, about 0.029 eV from the conduction-band bottom by a hydrogen-like model.", "At a charge of +1, it has 4 Zn at 2.20 to 2.26 Å, where O had 4 Zn at 2.00 Å.", "In HSE06 some of the charge is in a band at a charge of 0, so that state is left out.", "At a charge of −1 the extra electrons spread widely from each of the search's usual starting structures that settled in PBEsol, whose conduction band lies too low. So two distorted starting structures were relaxed again at a k-point where that band lies 0.97 eV higher. The lowest structure that kept those electrons localised was relaxed in r²SCAN at the usual k-point, and kept them there too.", "These further numbers aren't settled. A state at a charge of 0 isn't counted, since some of the charge is in a band. If it is counted, then by HSE06's own states, at +1 and 0, (+1/0) lies 0.53 eV inside the conduction band. The energy of so spread an electron depends on the cell. At its one k-point, the perfect crystal's lowest empty level lies 0.92 eV above the conduction-band bottom, and the electron gains up to 0.13 eV by exchange with itself.", "A shallow level's depth isn't the hybrid's own, since the model takes its mass and permittivity from the study in r²SCAN. HSE06 often makes so wide a gap too narrow, by a few tenths of an eV or, in the widest, by over 2 eV, so levels may lie further from one edge or both than is given, and one just inside the true gap may be missed."], "on_the_method": {"known_error": "Twenty donors' levels were 0.13 eV from measured ones on average, but the eight deeper than 0.1 eV were 0.3 off and the worst 1.2."}}, "run_times": {"this_property": ["Our DFT code, r²SCAN single point (8 atoms, 75 k-points): 6 s on 4 vCPUs (Intel Xeon).", "Our DFT code, HSE06 single point with band energies (8 atoms, 75 k-points, bands at 1 k-point): 17 s on 16 vCPUs (AMD EPYC).", "Our DFT code, r²SCAN single point with band energies (8 atoms, 147 k-points, bands at 4 k-points): 8 s on 4 vCPUs (AMD EPYC).", "Our DFT code, r²SCAN DFPT Γ-point phonons, permittivity and Born charges with their ground state (8 atoms, 128 k-points, 432-point k-mesh for the density and further k-points of its own for the field's response): 28 s on 16 vCPUs (AMD EPYC).", "pydefect, finite-size charge corrections, 9 runs: 2 to 3 s each on 4 vCPUs, summing to 20 s.", "Its runs, timed or not, include those on the perfect crystal, and the semilocal search for the defect's structures."]}}